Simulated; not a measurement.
{"material": "amorphous SiO₂/largely crystalline HfO₂ with an oxide layer of Sn, at 3.6×10¹⁴ cations/cm²", "family": "thinner and thicker dipole layers between amorphous silica and largely crystalline hafnia", "design": {"dopant": "Sn", "codopant": null, "share": 50, "cations": 4}, "added_cations_1e14_per_cm2": {"Sn": 3.63}, "method": "Learned potentials made this structure. NEP89 quenched the two films, and PET-MAD relaxed them, and then, with every mass set to 25 u, melted the middle of the stack at 5000 K, held it at 3200 K for 4.5 ps, cooled it to 1400 K in 9 ps and then to 100 K, and relaxed it. r²SCAN at 500 eV (PAW, Γ point, dipole correction) then relaxed it for up to 12 steps, towards 0.12 eV/Å. Atoms tagged 0 stayed where the potentials put them, and those tagged 2 moved as one body. The undoped stacks' and crystalline oxides' values were calculated beforehand in the DFT code, with the same PAW files. A threshold shift is the vacuum step of a blank, which is the same stack with a layer of HfO₂, less this stack's. The blank's layer has as many cations as this one. What HSE06 adds to the blank is taken from a blank with eight. No cell was tested for whether bonds still join the silica to the hafnia.", "check_against_measurements": "At this dose the method failed its check. With La, Al and Y, mean shifts from the blank were 0.165 V off, where predicting no shift gives 0.166, though the three came out in the measured order. From the stack with no layer, which wasn't the check's zero, they were 0.05 V off. The measured values were interpolated or scaled from other doses, and the other elements and quantities are unchecked at this one. No measured shift was compared for Sn.", "limits": "There is no silicon channel, gate metal or fixed charge, and the layer was put at the interface by hand. The potentials have no explicit long-range electrostatics. PET-MAD's energies favour large dipoles more than r²SCAN's do, so it probably exaggerates differences between layers. The slab's free faces can set its gap. The melt's height is fixed by an assumed volume for each oxide, which the added thickness mostly repeats.", "note": "This is one small glass. Its step scatters from glass to glass by 0.6 to 1.2 V, depending on the layer, so only the mean of many is a prediction. A state's shares are as the DFT code divides it among the atoms, and another division would give other shares.", "zero_of_the_shifts": "The blank only adds HfO₂ to HfO₂, which should shift nothing, yet its vacuum step lies 0.21 ± 0.05 V from that of the stack with no layer, for an unknown cause. So the zero of these shifts is unsure by about that much, and those from the blank were mostly more negative than the measured ones. This layer's mean shift is negative from the blank and positive from the stack with no layer, so the calculation doesn't show which way it moves a threshold.", "threshold_shift_of_all_cells_V": {"mean": -0.082, "standard_error": 0.066, "cells": 118, "mean_from_the_stack_with_no_layer": 0.111}, "r2SCAN": {"vacuum_step_hafnia_less_silica_eV": -1.385, "slab_gap_eV": 1.769, "highest_filled_state_shares": {"O": 0.95, "Si": 0.0, "Hf": 0.04, "Sn": 0.01}, "lowest_empty_state_shares": {"O": 0.53, "Si": 0.0, "Hf": 0.08, "Sn": 0.39}, "threshold_shift_V": -0.534, "largest_force_left_eV_per_angstrom": 0.077, "dopants": {"Sn": {"effective_coordination_number": 4.82, "oxygen_bond_angstrom": 2.047, "share_of_its_oxygens_on_Si": 0.26, "share_of_its_oxygens_on_Hf": 0.84}}, "Si_O_Si_bridges": 44, "oxygens_on_one_Si": 8, "O_O_bonds": 0}, "structure_from_the_learned_potentials": {"cell_angstrom": [10.5, 10.5, 28.0], "elements": "O O O O O O O O Si O Si O O O Si O Si O O Si O Si O O Si Si Si O O O Si O O O Si O Si O O O Si O O O O O O O O Si Si Si Si O Si O O O O Si O O Si O Si O Si O O O Si Si Hf O O Hf Hf O O O O Hf O O O O O Hf O Hf O O O O Hf O O Hf O Hf O Hf O O O O O O Hf O O O O Hf Hf Hf O Hf O O Hf O O O Hf O Hf O O O Hf Hf O O Hf O Hf O O O Hf O Hf O O O O Sn Sn Sn Sn O O O O O", "tags": "001010101101101100101000000111100101010101101000101000101111001110101011212122221212212111121121211212122211222212112122112122122122112111121211111111111111", "positions_angstrom": [[5.346, 7.885, 5.625], [6.791, 5.822, 6.025], [7.88, 8.374, 12.3], [0.037, 2.566, 6.841], [8.854, 2.893, 14.623], [3.437, 4.273, 8.26], [9.107, 5.272, 13.1], [1.665, 0.792, 5.872], [3.96, 8.292, 13.028], [7.218, 2.116, 10.087], [1.586, 2.216, 6.635], [7.197, 4.699, 9.978], [1.335, 9.469, 10.557], [2.336, 8.826, 7.371], [7.875, 0.708, 9.657], [1.629, 3.526, 9.886], [7.77, 0.373, 6.473], [4.191, 5.452, 6.001], [7.857, 3.279, 12.222], [1.474, 7.513, 7.847], [5.398, 3.663, 11.529], [8.383, 5.905, 6.295], [7.542, 0.557, 8.069], [5.347, 9.317, 7.821], [9.937, 8.491, 6.085], [5.214, 8.133, 8.936], [2.143, 9.734, 6.01], [0.157, 3.689, 12.024], [7.084, 10.226, 10.664], [3.846, 8.606, 9.674], [0.21, 0.082, 10.95], [5.153, 6.782, 8.02], [8.458, 3.424, 8.16], [2.733, 3.305, 12.24], [2.932, 2.97, 9.074], [4.535, 1.645, 12.997], [5.375, 6.476, 6.423], [5.233, 9.054, 12.268], [8.534, 5.994, 7.92], [2.989, 7.676, 11.844], [9.028, 3.075, 6.662], [7.886, 10.327, 14.01], [9.648, 5.176, 10.158], [8.937, 9.77, 6.174], [0.51, 6.411, 12.175], [9.098, 7.178, 5.548], [3.725, 9.862, 5.569], [1.899, 6.135, 7.068], [9.506, 0.468, 9.888], [8.52, 4.809, 9.03], [6.587, 8.876, 11.397], [2.922, 4.879, 6.829], [5.168, 9.394, 6.192], [10.449, 7.977, 7.539], [8.864, 9.328, 13.212], [0.84, 8.941, 5.306], [6.318, 7.902, 10.101], [1.093, 1.377, 11.319], [9.96, 10.159, 12.324], [1.404, 2.947, 11.374], [6.382, 10.398, 5.759], [2.355, 1.893, 8.021], [2.454, 8.258, 10.433], [3.862, 2.213, 10.19], [6.882, 3.432, 10.941], [8.192, 1.866, 5.965], [4.162, 2.653, 11.787], [2.261, 3.598, 6.037], [1.712, 7.216, 9.42], [8.988, 4.465, 5.81], [10.104, 5.176, 11.709], [8.157, 3.992, 13.636], [3.862, 2.432, 22.269], [1.453, 7.629, 18.957], [2.573, 4.185, 22.639], [6.173, 3.393, 17.409], [1.197, 4.184, 21.169], [0.075, 9.434, 20.873], [7.854, 5.927, 20.679], [7.849, 9.429, 20.678], [1.146, 3.787, 19.17], [3.859, 9.432, 22.27], [1.972, 6.677, 14.813], [5.328, 5.933, 20.872], [5.013, 7.682, 22.69], [4.339, 3.289, 18.163], [2.601, 9.432, 20.687], [5.167, 9.986, 17.59], [6.028, 2.158, 15.703], [7.909, 1.038, 15.597], [1.902, 1.155, 14.443], [7.819, 7.681, 22.631], [1.486, 9.409, 16.634], [2.887, 9.215, 13.836], [1.196, 7.685, 21.171], [9.078, 7.64, 18.38], [2.568, 0.682, 22.641], [2.6, 4.977, 15.643], [1.88, 5.494, 17.499], [3.865, 5.932, 22.267], [4.526, 0.004, 15.816], [6.448, 4.184, 21.164], [9.275, 0.575, 18.784], [10.259, 7.685, 22.694], [5.015, 4.183, 22.692], [2.571, 7.685, 22.643], [9.267, 4.852, 18.424], [9.984, 0.632, 15.374], [9.107, 9.432, 22.262], [2.604, 5.936, 20.686], [0.077, 2.435, 20.873], [5.323, 9.435, 20.874], [10.003, 8.474, 14.122], [9.109, 2.434, 22.263], [8.108, 9.552, 18.623], [1.219, 9.762, 14.76], [5.011, 0.684, 22.694], [2.488, 2.492, 18.346], [7.818, 0.685, 22.627], [10.258, 0.683, 22.691], [5.503, 5.796, 15.105], [7.262, 9.983, 16.786], [7.82, 4.186, 22.64], [4.174, 6.112, 16.732], [6.44, 0.684, 21.162], [7.851, 2.441, 20.679], [2.144, 9.645, 18.474], [0.08, 5.935, 20.878], [10.262, 4.182, 22.693], [6.393, 0.305, 19.001], [1.194, 0.684, 21.169], [9.109, 5.931, 22.265], [3.606, 0.576, 18.237], [8.025, 2.436, 17.372], [6.443, 7.684, 21.161], [2.735, 2.789, 16.186], [7.55, 6.045, 18.555], [4.747, 7.21, 13.959], [1.299, 0.848, 19.093], [2.603, 2.43, 20.687], [10.498, 6.281, 17.837], [5.325, 2.435, 20.874], [9.624, 2.555, 18.679], [6.671, 4.306, 19.135], [6.927, 4.803, 14.212], [6.679, 5.307, 16.821], [0.9, 4.277, 14.722], [4.042, 1.72, 14.944], [3.253, 6.574, 18.484], [0.464, 2.408, 15.232], [0.136, 6.413, 14.186], [9.894, 6.315, 16.014], [0.429, 2.516, 17.211], [4.275, 4.343, 14.737], [3.907, 8.469, 18.248], [6.575, 7.771, 18.99]]}, "structure_after_r2SCAN": {"cell_angstrom": [10.5, 10.5, 28.0], "elements": "O O O O O O O O Si O Si O O O Si O Si O O Si O Si O O Si Si Si O O O Si O O O Si O Si O O O Si O O O O O O O O Si Si Si Si O Si O O O O Si O O Si O Si O Si O O O Si Si Hf O O Hf Hf O O O O Hf O O O O O Hf O Hf O O O O Hf O O Hf O Hf O Hf O O O O O O Hf O O O O Hf Hf Hf O Hf O O Hf O O O Hf O Hf O O O Hf Hf O O Hf O Hf O O O Hf O Hf O O O O Sn Sn Sn Sn O O O O O", "tags": "001010101101101100101000000111100101010101101000101000101111001110101011212122221212212111121121211212122211222212112122112122122122112111121211111111111111", "positions_angstrom": [[5.346, 7.885, 5.625], [6.791, 5.822, 6.025], [7.79, 8.408, 12.292], [0.037, 2.566, 6.841], [8.736, 3.115, 14.562], [3.437, 4.273, 8.26], [9.074, 5.378, 12.993], [1.665, 0.792, 5.872], [3.883, 8.535, 12.959], [7.153, 2.15, 10.046], [1.586, 2.216, 6.635], [7.182, 4.742, 9.95], [1.315, 9.526, 10.473], [2.336, 8.826, 7.371], [7.865, 0.759, 9.64], [1.613, 3.524, 9.861], [7.77, 0.373, 6.473], [4.191, 5.452, 6.001], [7.812, 3.325, 12.168], [1.474, 7.513, 7.847], [5.356, 3.723, 11.475], [8.383, 5.905, 6.295], [7.542, 0.557, 8.069], [5.347, 9.317, 7.821], [9.937, 8.491, 6.085], [5.214, 8.133, 8.936], [2.143, 9.734, 6.01], [0.146, 3.745, 12.002], [7.111, 10.263, 10.644], [3.826, 8.6, 9.636], [0.198, 0.121, 10.916], [5.153, 6.782, 8.02], [8.458, 3.424, 8.16], [2.719, 3.355, 12.198], [2.932, 2.97, 9.074], [4.503, 1.669, 12.925], [5.375, 6.476, 6.423], [5.157, 9.242, 12.156], [8.534, 5.994, 7.92], [2.953, 7.78, 11.832], [9.028, 3.075, 6.662], [7.786, 10.469, 13.843], [9.662, 5.188, 10.125], [8.937, 9.77, 6.174], [0.503, 6.496, 12.127], [9.098, 7.178, 5.548], [3.725, 9.862, 5.569], [1.899, 6.135, 7.068], [9.495, 0.549, 9.884], [8.52, 4.809, 9.03], [6.534, 8.951, 11.366], [2.922, 4.879, 6.829], [5.168, 9.394, 6.192], [10.449, 7.977, 7.539], [8.766, 9.397, 13.152], [0.84, 8.941, 5.306], [6.301, 7.93, 10.109], [1.063, 1.41, 11.343], [9.972, 10.143, 12.301], [1.383, 2.979, 11.355], [6.382, 10.398, 5.759], [2.355, 1.893, 8.021], [2.429, 8.301, 10.397], [3.856, 2.206, 10.173], [6.835, 3.472, 10.891], [8.192, 1.866, 5.965], [4.14, 2.696, 11.741], [2.261, 3.598, 6.037], [1.686, 7.225, 9.424], [8.988, 4.465, 5.81], [10.124, 5.245, 11.666], [8.06, 4.165, 13.514], [3.741, 2.656, 22.017], [1.338, 7.814, 18.738], [2.452, 4.409, 22.387], [6.06, 3.582, 17.189], [1.076, 4.408, 20.918], [-0.046, 9.658, 20.621], [7.733, 6.151, 20.427], [7.728, 9.653, 20.426], [1.034, 4.074, 18.914], [3.738, 9.656, 22.018], [1.922, 6.862, 14.671], [5.207, 6.157, 20.62], [4.892, 7.906, 22.438], [4.254, 3.428, 18.003], [2.48, 9.656, 20.435], [5.106, 10.1, 17.465], [5.897, 2.301, 15.504], [7.755, 1.196, 15.424], [1.777, 1.35, 14.301], [7.698, 7.905, 22.379], [1.377, 9.618, 16.407], [2.774, 9.501, 13.651], [1.075, 7.909, 20.919], [9.02, 7.747, 18.208], [2.447, 0.906, 22.389], [2.57, 5.149, 15.442], [1.837, 5.688, 17.274], [3.744, 6.156, 22.015], [4.481, 0.048, 15.656], [6.327, 4.408, 20.912], [9.183, 0.733, 18.535], [10.138, 7.909, 22.442], [4.894, 4.407, 22.44], [2.45, 7.909, 22.391], [9.082, 4.924, 18.303], [9.858, 0.816, 15.148], [8.986, 9.656, 22.01], [2.483, 6.16, 20.434], [-0.044, 2.658, 20.621], [5.202, 9.658, 20.622], [9.837, 8.55, 14.127], [8.988, 2.657, 22.011], [8.066, 9.682, 18.39], [1.05, 9.952, 14.548], [4.89, 0.907, 22.442], [2.405, 2.682, 18.132], [7.696, 0.909, 22.375], [10.136, 0.907, 22.439], [5.474, 6.057, 14.938], [7.189, 10.113, 16.588], [7.699, 4.409, 22.388], [4.168, 6.216, 16.629], [6.319, 0.908, 20.91], [7.73, 2.665, 20.427], [2.027, 9.844, 18.239], [-0.041, 6.159, 20.626], [10.141, 4.406, 22.441], [6.32, 0.515, 18.775], [1.073, 0.908, 20.917], [8.988, 6.155, 22.013], [3.508, 0.737, 18.001], [7.875, 2.585, 17.196], [6.322, 7.908, 20.909], [2.733, 2.973, 15.991], [7.442, 6.248, 18.298], [4.689, 7.568, 13.975], [1.192, 1.065, 18.845], [2.482, 2.654, 20.435], [10.439, 6.281, 17.802], [5.204, 2.658, 20.622], [9.501, 2.729, 18.449], [6.487, 4.56, 18.889], [6.835, 5.044, 13.966], [6.675, 5.472, 16.57], [0.846, 4.448, 14.553], [3.904, 1.731, 14.82], [3.166, 6.752, 18.292], [0.306, 2.602, 15.018], [0.07, 6.531, 14.132], [9.851, 6.354, 15.967], [0.33, 2.724, 16.983], [4.234, 4.672, 14.491], [3.778, 8.634, 18.076], [6.453, 8.013, 18.695]]}, "run_times": ["melt and quench of 2 cells with the learned potential PET-MAD, 64 runs (156 atoms): 2,024 to 5,084 s each on 4 vCPUs (AMD EPYC, Intel Xeon).", "r²SCAN relaxation, 128 runs (156 atoms): 91 to 918 s each on 16 vCPUs (AMD EPYC, Intel Xeon).", "HSE06 single point, 4 runs (156 atoms): 401 to 711 s each on 16 vCPUs (AMD EPYC, Intel Xeon)."]}